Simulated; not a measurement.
{"molecule": "MoO2Me", "what": "How methyldioxomolybdenum ionises, takes up an electron and breaks into ions, in the gas", "formula": "CH3MoO2", "ligands": {"Me": "methyl"}, "about": "Each species is calculated as one molecule in vacuum, in its lowest form found. Molecules are chosen to fill series, and some have never been made.", "series": ["The ions of MO2Me, in the gas", "The ions of MoO2X, in the gas", "The ions of MoOₙMe, in the gas", "The ions of MoO2Meₙ, in the gas", "Ions by the loss of O from MO2Me, in the gas", "Ions by the loss of O from MoO2X, in the gas", "Ions by the loss of O from MoO2Meₙ, in the gas", "Ions by the loss of Me from MO2Me, in the gas", "Ions by the loss of X from MoO2X, in the gas", "Ions by the loss of Me from MoOₙMe, in the gas"], "method": {"program": "PySCF 2.15.1, with density fitting. Our own code converges most of its orbitals, by direct minimisation, moves the atoms, and does some of its sums in a faster order.", "structures": "Relaxed in ωB97X-D3(BJ) and def2-TZVP (def2-SVP on C and H past 12 atoms), with core potentials beyond Kr, and with diffuse s and p functions for an anion. Differences of its forces gave the harmonic vibrations. Hirshfeld's charges and spins rest on spherical, spin-restricted Hartree–Fock atoms in their ground configurations, with fractional fillings.", "search": "A neutral's shapes, conformers and spins were searched with the learned potential OrbMol-v2, and then with DFT. Each ion was relaxed in its likely spins, first in def2-SVP, from the neutral's structure, from forms that the potential proposed and, with up to 8 atoms, from stretched and bent ones. It's the lowest form that any start reached, even if its bonds changed. Other isomers weren't searched for, and may lie lower.", "energies": "Differences of single points on those structures, with all electrons and scalar relativity (X2C), in x2c-TZVPPall with diffuse s, p and d functions (on H, x2c-TZVPall with a diffuse s). Each electronic state is the lowest found in ωB97X-D3(BJ), and the other methods start from it. Open shells are unrestricted, and so is a singlet where that was found to lower it. The main method is ωB97M-V, whose VV10 term is added after convergence, and B2GP-PLYP is a double hybrid. Each species has the spin that is lowest in ωB97M-V, unless all three other functionals put another lower. PBE0, and r²SCAN more so, tend to spread a hole or an extra electron too widely, which makes such ions too stable. An anion counts only if it holds its electron, in ωB97M-V and at its own structure, since the energy of one that doesn't depends on the basis.", "CCSD(T)": "On BHandHLYP's determinant of the same state, in x2c-QZVPPall with diffuse s to f functions (on H, x2c-TZVPPall with diffuse s and p). The empty orbitals are cut to the natural ones with fillings over about 10⁻⁴, and MP2 adds the rest. The valence is correlated, with the outer core of groups 1 to 12 and the filled d shell of groups 13 and 14. It isn't extrapolated to a complete basis.", "shared_terms": "Every method's value includes the same spin–orbit shift, from two-component X2C with Boettger's screening, in a split-valence basis, with 30% exact and 70% non-collinear Slater exchange, whose spin part is scaled where a transition metal's spin would otherwise change. In tests that scaling itself lowered a state by up to 0.14 eV (2% of an ionisation energy), and which states had it isn't recorded. The shift can also miss much of a degenerate level's lowering, which matters most in small radicals of heavy metals. Adiabatic values and thresholds are for 0 K, with the same unscaled zero-point energies. Vertical ones have none. An affinity is positive where the anion lies below the neutral.", "neutrals_whose_search_was_refined_in_PBE0-D3(BJ)_in_dft": ["MoO2Me", "MoO2", "CH3"]}, "checks_against_measurements": ["On 24 measured vertical ionisation energies of transition metals' compounds (d⁰ and d¹⁰ halides and oxides, metallocenes and two carbonyls), ωB97M-V is off by a mean of 0.22 eV (2.3%), which passes the limit of 5% that was set beforehand, as do its trends. It had no case like this one, so this counts as unchecked.", "On 23 measured adiabatic ionisation energies of transition metals' compounds (small oxides, carbonyls, Cp compounds and three monofluorides), ωB97M-V is off by a mean of 0.22 eV (2.9%), which passes the limit of 5% that was set beforehand, as do its trends. It had no case like this one, so this counts as unchecked.", "On 36 measured adiabatic electron affinities of transition metals' compounds (mostly oxides and carbonyls, with only two halides), ωB97M-V is off by a mean of 0.20 eV (9.8%), which passes the limit of 12% that was set beforehand, as do its trends. It had no case like this one, so this counts as unchecked.", "On 14 measured vertical detachment energies (two thirds of them of metal halides' closed-shell anions), ωB97M-V is off by a mean of 0.13 eV (2.7%), but that is too few to judge. It gave no value for 1 more. Its mean signed error is -2.0%, and its largest is 0.22 eV. Its differences between related molecules are 17% off, and 5 of the 5 that are clearly not zero have the right sign. The other methods' mean errors are PBE0-D3(BJ) 11.1% on 14, r²SCAN-D4 15.0% on 14, B2GP-PLYP-D3(BJ) 5.4% on 14, CCSD(T) 1.2% on 14.", "On 16 measured thresholds of dissociative ionisation (of halomethanes, three hydrides and three carbonyls), ωB97M-V is off by a mean of 0.25 eV (2.1%), which passes the limit of 3% that was set beforehand, as do its trends. It had no case like this one, so this counts as unchecked.", "Vertical affinities and the other thresholds have no check of their own."], "check_of_the_search": "120 of these molecules, of up to 25 atoms, were drawn at random and calculated again from other starts, with twice the search. Of 63 main-group ones, 59 kept their ionisation energies and adiabatic affinity within 0.05 eV (about 0.5% of an ionisation energy), and in 1 a value changed by over 0.2 eV or only one search found the ion. Of 57 with a transition metal, 54 kept their ionisation energies and adiabatic affinity within 0.05 eV (about 0.5% of an ionisation energy), and in none a value changed by over 0.2 eV or only one search found the ion.", "check_in_a_second_code": "Psi4 1.11 repeated ωB97M-V's single points for 56 small molecules drawn at random, from its own first guess and with no search for the electronic state. Of 99 adiabatic ionisation energies and affinities, 88 agree within 0.02 eV (about 0.2% of an ionisation energy, or 1% of an affinity), and 9 differ by over 0.1 eV. In 8 of those Psi4's total energies are the higher, as they would be if it stopped in a higher state. The median difference is 0.3 meV. ", "doubts": ["Some of these results are doubtful; see the notes after them."], "ionisation": {"vertical_ionisation_energy": {"eV": {"ωB97M-V": 8.91, "PBE0-D3(BJ)": 8.88, "r²SCAN-D4": 8.74, "B2GP-PLYP-D3(BJ)": 8.5, "CCSD(T)": 8.69}, "agreement": "They agree on its sign, and span 0.41 eV (5% of ωB97M-V's).", "of_which_eV": {"spin–orbit": 0.0}}, "adiabatic_ionisation_energy": {"eV": {"ωB97M-V": 8.64, "PBE0-D3(BJ)": 8.59, "r²SCAN-D4": 8.52, "B2GP-PLYP-D3(BJ)": 8.3, "CCSD(T)": 8.47}, "agreement": "They agree on its sign, and span 0.34 eV (4% of ωB97M-V's).", "of_which_eV": {"zero-point": 0.03, "spin–orbit": 0.0}}, "the_ion's_relaxation_from_the_neutral's_structure_in_ωB97M-V_eV": -0.3, "the_orbital_that_is_emptied_in_ωB97M-V": {"percent_on": {"Mo 4d": 58, "O 2p": 19, "Mo 5s": 16, "beyond the free atoms' filled and partly filled shells": 6}, "rms_radius_Å": 1.4, "without_that_electron_it_is_a": "singlet"}}, "attachment": {"vertical_electron_affinity": {"eV": {"ωB97M-V": 1.59, "PBE0-D3(BJ)": 1.41, "r²SCAN-D4": 1.36, "B2GP-PLYP-D3(BJ)": 1.38, "CCSD(T)": 1.54}, "agreement": "They agree on its sign, and span 0.23 eV (14% of ωB97M-V's).", "of_which_eV": {"spin–orbit": 0.01}}, "adiabatic_electron_affinity": {"eV": {"ωB97M-V": 1.99, "PBE0-D3(BJ)": 1.88, "r²SCAN-D4": 1.73, "B2GP-PLYP-D3(BJ)": 1.7, "CCSD(T)": 1.88}, "agreement": "They agree on its sign, and span 0.29 eV (15% of ωB97M-V's).", "of_which_eV": {"zero-point": 0.04, "spin–orbit": 0.0}}, "anion's_vertical_detachment_energy": {"eV": {"ωB97M-V": 2.58, "PBE0-D3(BJ)": 2.52, "r²SCAN-D4": 2.34, "B2GP-PLYP-D3(BJ)": 2.42, "CCSD(T)": 2.36}, "agreement": "They agree on its sign, and span 0.24 eV (9% of ωB97M-V's).", "of_which_eV": {"spin–orbit": 0.0}}, "the_ion's_relaxation_from_the_neutral's_structure_in_ωB97M-V_eV": -0.36, "the_extra_electron's_orbital_in_the_relaxed_anion_in_ωB97M-V": {"percent_on": {"Mo 4d": 71, "O 2p": 19, "beyond the free atoms' filled and partly filled shells": 6}, "rms_radius_Å": 1.4, "without_that_electron_it_is_a": "doublet"}}, "breaking": {"a_threshold_is": "The least energy that an electron has to bring, for two parts at rest in their lowest forms. An ion can appear later than that, since no barrier or rate of breaking is calculated, and attachment happens only at the molecule's resonances, which aren't calculated either. A negative threshold means that the step gives out energy. To break a bond into neutrals or an ion pair, an electron usually has to excite the molecule first, which can take several eV more than the energy given. Only the breaks that are listed were calculated, and another, such as one within a ligand or the loss of H2 or HX, may need less.", "breaks": [{"parts": [{"species": "Mo(O)Me", "name": "methyloxomolybdenum", "spins": {"Mo(O)Me": "quartet", "Mo(O)Me⁺": "triplet", "Mo(O)Me⁻": "triplet"}, "in_ωB97M-V_eV": {"adiabatic ionisation energy": 7.52, "adiabatic electron affinity": 1.08}}, {"species": "O", "name": "oxygen atom", "spins": {"O": "triplet", "O⁺": "quartet", "O⁻": "doublet"}, "in_ωB97M-V_eV": {"adiabatic ionisation energy": 13.79, "adiabatic electron affinity": 1.47}}], "thresholds": [{"bond dissociation energy at 0 K": "MoO2Me → Mo(O)Me + O", "eV": {"ωB97M-V": 6.36, "PBE0-D3(BJ)": 6.32, "r²SCAN-D4": 6.76, "B2GP-PLYP-D3(BJ)": 6.79, "CCSD(T)": 6.64}, "agreement": "They agree on its sign, and span 0.47 eV (7% of ωB97M-V's).", "of_which_eV": {"zero-point": -0.11, "spin–orbit": 0.0}}, {"dissociative ionisation": "e⁻ + MoO2Me → Mo(O)Me⁺ + O + 2 e⁻", "eV": {"ωB97M-V": 13.88, "PBE0-D3(BJ)": 13.89, "r²SCAN-D4": 14.35, "B2GP-PLYP-D3(BJ)": 14.21, "CCSD(T)": 14.16}, "agreement": "They agree on its sign, and span 0.47 eV (3% of ωB97M-V's).", "of_which_eV": {"zero-point": -0.1, "spin–orbit": 0.0}, "dissociation_energy_of_MoO2Me⁺_into_these_in_ωB97M-V_eV": 5.24}, {"dissociative ionisation": "e⁻ + MoO2Me → Mo(O)Me + O⁺ + 2 e⁻", "eV": {"ωB97M-V": 20.15, "PBE0-D3(BJ)": 20.15, "r²SCAN-D4": 20.45, "B2GP-PLYP-D3(BJ)": 20.44, "CCSD(T)": 20.14}, "agreement": "They agree on its sign, and span 0.31 eV (2% of ωB97M-V's).", "of_which_eV": {"zero-point": -0.11, "spin–orbit": 0.0}, "dissociation_energy_of_MoO2Me⁺_into_these_in_ωB97M-V_eV": 11.51}, {"dissociative attachment": "e⁻ + MoO2Me → Mo(O)Me⁻ + O", "eV": {"ωB97M-V": 5.28, "PBE0-D3(BJ)": 5.45, "r²SCAN-D4": 5.89, "B2GP-PLYP-D3(BJ)": 5.81, "CCSD(T)": 5.49}, "agreement": "They agree on its sign, and span 0.61 eV (12% of ωB97M-V's).", "of_which_eV": {"zero-point": -0.14, "spin–orbit": -0.01}, "dissociation_energy_of_MoO2Me⁻_into_these_in_ωB97M-V_eV": 7.27}, {"dissociative attachment": "e⁻ + MoO2Me → Mo(O)Me + O⁻", "eV": {"ωB97M-V": 4.89, "PBE0-D3(BJ)": 4.96, "r²SCAN-D4": 5.27, "B2GP-PLYP-D3(BJ)": 5.41, "CCSD(T)": 5.24}, "agreement": "They agree on its sign, and span 0.52 eV (11% of ωB97M-V's).", "of_which_eV": {"zero-point": -0.11, "spin–orbit": 0.0}, "dissociation_energy_of_MoO2Me⁻_into_these_in_ωB97M-V_eV": 6.88}, {"ion pair": "e⁻ + MoO2Me → Mo(O)Me⁺ + O⁻ + e⁻", "eV": {"ωB97M-V": 12.41, "PBE0-D3(BJ)": 12.53, "r²SCAN-D4": 12.86, "B2GP-PLYP-D3(BJ)": 12.84, "CCSD(T)": 12.77}, "agreement": "They agree on its sign, and span 0.45 eV (4% of ωB97M-V's).", "of_which_eV": {"zero-point": -0.1, "spin–orbit": 0.0}}]}, {"parts": [{"species": "MoO2", "name": "molybdenum dioxide", "spins": {"MoO2": "triplet", "MoO2⁺": "doublet", "MoO2⁻": "quartet"}, "in_ωB97M-V_eV": {"adiabatic ionisation energy": 8.63, "adiabatic electron affinity": 2.09}}, {"species": "CH3", "name": "methyl radical", "spins": {"CH3": "doublet", "CH3⁺": "singlet", "CH3⁻": "singlet"}, "in_ωB97M-V_eV": {"adiabatic ionisation energy": 9.74, "adiabatic electron affinity": 0.05}}], "thresholds": [{"bond dissociation energy at 0 K": "MoO2Me → MoO2 + CH3", "eV": {"ωB97M-V": 3.0, "PBE0-D3(BJ)": 2.97, "r²SCAN-D4": 2.9, "B2GP-PLYP-D3(BJ)": 3.02, "CCSD(T)": 3.02}, "agreement": "They agree on its sign, and span 0.12 eV (4% of ωB97M-V's).", "of_which_eV": {"zero-point": -0.16, "spin–orbit": 0.0}}, {"dissociative ionisation": "e⁻ + MoO2Me → MoO2⁺ + CH3 + 2 e⁻", "eV": {"ωB97M-V": 11.63, "PBE0-D3(BJ)": 11.65, "r²SCAN-D4": 11.55, "B2GP-PLYP-D3(BJ)": 11.63, "CCSD(T)": 11.48}, "agreement": "They agree on its sign, and span 0.17 eV (1% of ωB97M-V's).", "of_which_eV": {"zero-point": -0.15, "spin–orbit": 0.0}, "dissociation_energy_of_MoO2Me⁺_into_these_in_ωB97M-V_eV": 2.99}, {"dissociative ionisation": "e⁻ + MoO2Me → MoO2 + CH3⁺ + 2 e⁻", "eV": {"ωB97M-V": 12.73, "PBE0-D3(BJ)": 12.96, "r²SCAN-D4": 13.05, "B2GP-PLYP-D3(BJ)": 12.8, "CCSD(T)": 12.83}, "agreement": "They agree on its sign, and span 0.32 eV (3% of ωB97M-V's).", "of_which_eV": {"zero-point": -0.12, "spin–orbit": 0.0}, "dissociation_energy_of_MoO2Me⁺_into_these_in_ωB97M-V_eV": 4.09}, {"dissociative attachment": "e⁻ + MoO2Me → MoO2⁻ + CH3", "eV": {"ωB97M-V": 0.91, "PBE0-D3(BJ)": 0.91, "r²SCAN-D4": 0.93, "B2GP-PLYP-D3(BJ)": 1.15, "CCSD(T)": 0.95}, "agreement": "They agree on its sign, and span 0.24 eV (26% of ωB97M-V's).", "of_which_eV": {"zero-point": -0.18, "spin–orbit": 0.0}, "dissociation_energy_of_MoO2Me⁻_into_these_in_ωB97M-V_eV": 2.9}, {"dissociative attachment": "e⁻ + MoO2Me → MoO2 + CH3⁻", "eV": {"ωB97M-V": 2.94, "PBE0-D3(BJ)": 3.04, "r²SCAN-D4": 3.03, "B2GP-PLYP-D3(BJ)": 3.07, "CCSD(T)": 2.97}, "agreement": "They agree on its sign, and span 0.13 eV (4% of ωB97M-V's).", "of_which_eV": {"zero-point": -0.19, "spin–orbit": 0.0}, "dissociation_energy_of_MoO2Me⁻_into_these_in_ωB97M-V_eV": 4.93}, {"ion pair": "e⁻ + MoO2Me → MoO2⁻ + CH3⁺ + e⁻", "eV": {"ωB97M-V": 10.65, "PBE0-D3(BJ)": 10.9, "r²SCAN-D4": 11.09, "B2GP-PLYP-D3(BJ)": 10.92, "CCSD(T)": 10.76}, "agreement": "They agree on its sign, and span 0.44 eV (4% of ωB97M-V's).", "of_which_eV": {"zero-point": -0.13, "spin–orbit": 0.0}}]}], "notes": ["In ωB97M-V the lowest dissociative ionisation here is e⁻ + MoO2Me → MoO2⁺ + CH3 + 2 e⁻, at 11.63 eV. It's the lowest in the other methods too.", "In ωB97M-V the lowest dissociative attachment here is e⁻ + MoO2Me → MoO2⁻ + CH3, at 0.91 eV. It's the lowest in the other methods too."]}, "structures": [{"species": "MoO2Me", "spin": "doublet", "⟨S²⟩_in_ωB97M-V": 0.75, "in_ωB97X-D3(BJ)": {"parts": [{"part": "Mo", "count": 1, "Hirshfeld_charge_e": 0.85, "Hirshfeld_spin": 0.92}, {"part": "O", "count": 2, "distances_Å": {"Mo–O": 1.674}, "Hirshfeld_charge_e": -0.36, "Hirshfeld_spin": 0.03}, {"part": "Me", "count": 1, "distances_Å": {"Mo–C": 2.097}, "Hirshfeld_charge_e": -0.13, "Hirshfeld_spin": 0.01}], "angles_degrees": {"C–Mo–O": [112], "O–Mo–O": [112]}, "zero_point_energy_eV": 1.118, "harmonic_wavenumbers_cm⁻¹": "92 187 210 335 467 632 643 1029 1079 1222 1419 1447 2962 3129 3186", "atoms_Å": "Mo 0.000 0.000 0.000; O -0.517 -0.965 1.267; O -0.415 1.606 0.225; C 2.048 -0.236 -0.381; H 2.537 -0.966 0.263; H 2.050 -0.635 -1.415; H 2.609 0.699 -0.380"}}, {"species": "MoO2Me⁺", "spin": "singlet", "spins_relaxed": ["singlet", "triplet"], "starts_relaxed": {"by the learned potential": 26, "by DFT": 8}, "in_ωB97X-D3(BJ)": {"parts": [{"part": "Mo", "count": 1, "Hirshfeld_charge_e": 1.29}, {"part": "O", "count": 2, "distances_Å": {"Mo–O": 1.64}, "Hirshfeld_charge_e": -0.19}, {"part": "Me", "count": 1, "distances_Å": {"Mo–C": 2.056}, "Hirshfeld_charge_e": 0.08}], "angles_degrees": {"C–Mo–O": [103, 104], "O–Mo–O": [105]}, "zero_point_energy_eV": 1.146, "harmonic_wavenumbers_cm⁻¹": "131 224 228 394 559 644 715 1091 1148 1247 1379 1419 3022 3118 3167", "atoms_Å": "Mo 0.000 0.000 0.000; O -0.547 -1.293 0.848; O 0.004 1.244 1.069; C 1.997 -0.413 -0.263; H 2.526 -0.609 0.671; H 2.044 -1.303 -0.905; H 2.431 0.468 -0.753"}}, {"species": "MoO2Me⁻", "spin": "triplet", "⟨S²⟩_in_ωB97M-V": 2.01, "spins_relaxed": ["singlet", "triplet"], "electronic_energies_of_other_low_spins_over_this_one_eV": {"singlet": {"ωB97M-V": 0.12, "PBE0-D3(BJ)": 0.17, "r²SCAN-D4": 0.08, "B2GP-PLYP-D3(BJ)": 0.13, "note": "This is a mixture of spins (⟨S²⟩ is 0.65 in ωB97M-V), so the pure singlet's gap may differ much."}}, "starts_relaxed": {"by the learned potential": 44, "by DFT": 14}, "in_ωB97X-D3(BJ)": {"parts": [{"part": "Mo", "count": 1, "Hirshfeld_charge_e": 0.48, "Hirshfeld_spin": 1.84}, {"part": "O", "count": 2, "distances_Å": {"Mo–O": 1.735}, "Hirshfeld_charge_e": -0.56, "Hirshfeld_spin": 0.04}, {"part": "Me", "count": 1, "distances_Å": {"Mo–C": 2.201}, "Hirshfeld_charge_e": -0.37, "Hirshfeld_spin": 0.09}], "angles_degrees": {"C–Mo–O": [116], "O–Mo–O": [128]}, "zero_point_energy_eV": 1.077, "harmonic_wavenumbers_cm⁻¹": "61 81 170 272 500 588 597 899 960 1176 1452 1463 3004 3066 3083", "atoms_Å": "Mo 0.000 0.000 0.000; O -0.704 -1.557 0.299; O -0.690 1.561 0.309; C 2.062 -0.009 -0.768; H 2.811 -0.279 -0.010; H 2.181 -0.708 -1.606; H 2.320 0.991 -1.138"}}], "notes_on_the_results": {"doubts": ["ωB97M-V is 0.36 eV from CCSD(T) for e⁻ + MoO2Me → Mo(O)Me⁺ + O⁻ + e⁻, so the main value is unsure.", "CCSD(T) is unsure, since its triples move it by 0.81 eV for e⁻ + MoO2Me → Mo(O)Me + O⁺ + 2 e⁻ (and over 0.6 eV for 2 more thresholds).", "The singlet of MoO2Me⁻ lies too close to its triplet to be sure of its spin.", "The methods disagree on the spin of Mo(O)Me⁻: the quintet is lower in PBE0-D3(BJ) and r²SCAN-D4, by up to 0.16 eV. The relaxed Mo(O)Me⁻ is taken as the triplet in every method.", "In the reference determinant of B2GP-PLYP-D3(BJ), Mo(O)Me⁻ is a mixture of spins (⟨S²⟩ is 2.21, against 2.00 for a pure triplet), which makes B2GP-PLYP-D3(BJ) less sure.", "In the reference determinant of B2GP-PLYP-D3(BJ), MoO2⁺ is a mixture of spins (⟨S²⟩ is 0.91, against 0.75 for a pure doublet), which makes B2GP-PLYP-D3(BJ) less sure.", "In the reference determinant of B2GP-PLYP-D3(BJ), MoO2Me at the anion's structure is a mixture of spins (⟨S²⟩ is 0.94, against 0.75 for a pure doublet), which makes B2GP-PLYP-D3(BJ) less sure."]}, "run_times": ["ωB97X-D3(BJ) relaxations of a neutral species, with its vibrations, and its single points in four functionals and with spin–orbit coupling, and its ions at that structure, its Hartree–Fock orbitals and its dipole in small fields, in PySCF, 5 runs (1 to 7 atoms): 35 to 941 s each on 4 vCPUs (AMD EPYC).", "CCSD(T) in a quadruple-zeta basis, in PySCF, 6 runs (7 atoms): 92 to 708 s each on 16 vCPUs (AMD EPYC).", "search over the ions' shapes, conformers and spins, with the learned potential OrbMol-v2, 4 runs (3 to 7 atoms): 17 to 29 s each on 4 vCPUs (AMD EPYC, Intel Xeon).", "ωB97X-D3(BJ) relaxations of a cation, with its vibrations, and its single points in four functionals and with spin–orbit coupling, in PySCF, 5 runs (1 to 7 atoms): 7 to 574 s each on 4 vCPUs (AMD EPYC, Intel Xeon).", "ωB97X-D3(BJ) relaxations of an anion, with its vibrations, and its single points in four functionals and with spin–orbit coupling, in PySCF, 5 runs (1 to 7 atoms): 10 to 1,150 s each on 4 vCPUs (AMD EPYC).", "search over shapes, conformers and spins, with the learned potential OrbMol-v2 (6 atoms): 21 s on 4 vCPUs (AMD EPYC).", "CCSD(T) in a quadruple-zeta basis, in PySCF, 9 runs (3 to 6 atoms): 150 to 441 s each on 8 vCPUs (AMD EPYC, Intel Xeon).", "CCSD(T) in a quadruple-zeta basis, in PySCF, 6 runs (1 to 4 atoms): 5 to 14 s each on 4 vCPUs (AMD EPYC)."]}